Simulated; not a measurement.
{"formula": "Rh2Ga9", "space_group": "P2_1/c", "property": "relaxed structure and formation energy", "method": {"name": "r²SCAN", "program": "dft", "known_error": "On alloys and other crystals with few anions or none in our tests, it missed measured formation enthalpies by 0.05 eV per atom and volumes by 1.5% on average. Its competing phases and elements may have used one too. Put on one zero, their energies agreed within 0.13 meV per atom in nine of ten, but about one magnetic run in fifty ended in another state."}, "notes": ["A learned potential took the relaxation's first steps, and DFT finished it. No distortion of lower symmetry was looked for, except any that an order of spins or orbitals brings, so the crystal may be unstable against one.", "The hull is built from a list of measured and predicted phases of these elements, in the same method. Most of those were relaxed by a learned potential and then loosely by DFT, which in a few left the potential's cell as it was.", "In our tests the cohesive energies of 22 transition metals missed by 0.4 eV per atom on average, and a compound carries its elements' errors in proportion.", "The states at the Fermi level are averaged over about 0.1 eV.", "A label such as Ga1 counts that element's sites, in the structure's order.", "The formation energy is relative to fcc Rh and α-Ga."], "values": {"formation_energy_eV_per_atom": -0.334, "energy_above_hull_meV_per_atom": 8, "cohesive_energy_eV_per_atom": 3.65, "band_gap_eV": 0.0, "states_at_fermi_level_per_eV_per_atom": 0.22, "unenhanced_sommerfeld_coefficient_mJ_per_K2_per_mol_of_atoms": 0.51, "density_g_per_cm3": 7.71, "volume_Å3_per_atom": 16.32, "magnetic_order": "none", "dimensions_of_bonding": 3, "is_polar": false, "nearest_neighbours_Å": {"Rh–Ga": 2.43}, "neighbours": {"Rh": "9 Ga at 2.43 to 2.66 Å", "Ga1": "2 Rh at 2.43 Å (180° apart) and 8 Ga (2 at 2.74, 2 at 2.79 and 4 at 2.89 Å)", "Ga2": "2 Rh at 2.55 and 2.56 Å and 8 Ga at 2.66 to 3.22 Å", "Ga3": "2 Rh at 2.53 and 2.54 Å and 9 Ga at 2.66 to 3.22 Å", "Ga4": "2 Rh at 2.64 and 2.66 Å and 10 Ga at 2.74 to 3.07 Å [distorted cuboctahedron]", "Ga5": "2 Rh at 2.56 and 2.57 Å and 7 Ga at 2.70 to 3.07 Å"}, "lowest_mixture_of_other_formulas": [{"formula": "Rh4Ga21", "space_group": "Cmce", "share_of_atoms": 0.758, "formation_energy_eV_per_atom": -0.308, "structure_is_from": "the Materials Project"}, {"formula": "RhGa3", "space_group": "Cmcm", "share_of_atoms": 0.242, "formation_energy_eV_per_atom": -0.449}], "energy_above_that_mixture_meV_per_atom": 8}, "measured": ["Measured on Rh2Ga9 (Rh2Ga9 type, Pc): Sommerfeld coefficient 0.691 mJ/(K²·mol of atoms).", "Measured on Ga9Rh2 (Pc): band gap 0 eV (a metal, no gap).", "Measured on Rh2Ga9 (Rh2Ga9 type, Pc): band gap 0 eV (a metal, no gap).", "Measured on Ga9Rh2 (Pc): volume 16.40 Å³/atom (diffraction)."], "structure": {"cell": {"a": 6.405, "b": 6.397, "c": 8.773, "beta": 92.89}, "sites": [["Rh", "4e", 0.2606, 0.1306, 0.8311], ["Ga", "2a", 0, 0, 0], ["Ga", "4e", 0.0999, 0.7066, 0.2193], ["Ga", "4e", 0.2175, 0.1065, 0.5426], ["Ga", "4e", 0.3914, 0.6922, 0.4963], ["Ga", "4e", 0.396, 0.0024, 0.2744]], "relaxed_in": "r²SCAN", "before_relaxation": {"source": "a calculated one from the Materials Project", "space_group": "P2_1/c", "cell": {"a": 6.408, "b": 6.413, "c": 8.752, "beta": 92.76}, "sites": [["Rh", "4e", 0.2602, 0.1305, 0.8305], ["Ga", "2a", 0, 0, 0], ["Ga", "4e", 0.1017, 0.7077, 0.2192], ["Ga", "4e", 0.2144, 0.106, 0.5416], ["Ga", "4e", 0.3927, 0.6914, 0.4949], ["Ga", "4e", 0.3968, 0.0039, 0.2745]]}}, "notes_on_the_results": {"notes": ["Another structure of this formula, a measured one (COD 1535448) in space group Pc, lies 3 meV per atom below the crystal, which counts as a tie, and has nearly the same volume.", "The relaxed crystal is itself among the listed phases, one from the Materials Project, and the Materials Project or the COD lists a sample in its space group.", "No moments survive from a start with parallel spins."]}, "run_times": {"relaxation_and_ground_state": ["The learned potential PET-MAD, first guess at the structure, which DFT may not use (22 atoms): 12 s on 4 vCPUs (AMD EPYC).", "r²SCAN single point (22 atoms, 30 k-points, spin-polarised): 39 s on 4 vCPUs (AMD EPYC).", "r²SCAN single point, 3 runs (22 atoms): from 8 s (96 k-points, light settings) to 27 s (280 k-points) on 16 vCPUs (AMD EPYC), summing to 53 s.", "r²SCAN relaxation, 2 runs (22 atoms): 28 s (120 k-points, 6 steps) and 38 s (280 k-points, 4 steps) on 16 vCPUs (AMD EPYC).", "r²SCAN single point with band energies (22 atoms, 120 k-points, bands at 192 k-points): 41 s on 16 vCPUs (AMD EPYC).", "Together these used 46 vCPU-minutes."]}}